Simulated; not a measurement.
{"formula": "V5Ir4Pt", "space_group": "P4/mmm", "property": "magnetocrystalline anisotropy and orbital moments", "method": {"name": "r²SCAN with spin–orbit coupling, in the projected form, by second variation, summed by tetrahedra", "program": "dft", "known_error": "On 20 ferromagnetic metals in our tests, given their measured structures and orders, it had the measured easy direction for 16 and the anisotropy constant within a factor of two for 10, but another order can reverse its sign. r²SCAN has no unique form for spins that can tilt. On 60 random magnets with small cells, in the DFT code but with smearing, older PAW data and coarser k-meshes, the spin–orbit part in its multicollinear form, which we trust less, differed from the projected form's by a median of 21%, and had the other sign for 6. In the projected form, second variation came within 10% of self-consistent runs for 56 of the 58 of those that had both."}, "notes": ["With so heavy an element, second variation can be a third off a self-consistent result.", "The anisotropy is for 0 K, and includes the dipolar energy. We haven't tested the orbital moments against measurements."], "caution": "The crystal's structure or ground state is in some doubt; see the notes after the results.", "structure": {"cell": {"a": 2.732, "c": 18.444}, "sites": [["V", "1a", 0, 0, 0], ["V", "2g", 0, 0, 0.198], ["V", "2g", 0, 0, 0.3951], ["Ir", "2h", 0.5, 0.5, 0.0987], ["Ir", "2h", 0.5, 0.5, 0.2963], ["Pt", "1d", 0.5, 0.5, 0.5]], "relaxed_in": "r²SCAN", "starting_structure": "a calculated one from the Alexandria database"}, "values": {"anisotropy_constant_MJ_per_m3": 0.57, "anisotropy_energy_meV_per_magnetic_atom": 0.25, "easy_axis": "c", "direction_is_clear_of_the_k_point_error": true, "orbital_moments_μB": {"spins along c": {"V3": 0.008}, "spins along a": {"V3": 0.005}}}, "ground_state": {"method": "r²SCAN", "program": "dft", "energy_above_hull_meV_per_atom": 48, "magnetic_order": "antiferromagnetic"}, "notes_on_the_results": {"notes": ["In the calculated order, spins are opposed in all of the V3–V3 pairs at 2.73 Å and in none at 3.86 Å. An element's sites are numbered as they come in the structure. The real crystal's pattern can be another.", "Spin–orbit coupling is added to the collinear state by second variation. In r²SCAN the spin moments within atomic spheres are V2 ±0.07, V3 ±0.70 μB.", "The easy axis is c. Spins at right angles to it, along a, cost 0.246 meV per magnetic atom more, so K = 0.57 MJ/m³, to within about 0.02 from the k-points and how they are summed.", "In meV per magnetic atom, the energy along a less that along c is made of +0.226 from spin–orbit coupling in second variation with smearing, +0.017 from removing the smearing and +0.003 from the dipolar fields between the atoms (without a sample's shape). Half the change in each element's spin–orbit energy is V +0.029, Ir +0.094, Pt +0.061. That splits what two elements cause together equally between them, and would add up to the first part if second order were exact.", "Orbital moments are means over a site's atoms, projected on orthogonalised (Löwdin) atomic orbitals, in second variation, and positive where parallel to the atom's spin.", "The dipolar part is summed over the spin density of the run without spin–orbit coupling. It leaves out each atom's field on itself, taking an atom to be all the points that lie nearest to it.", "In its projected form, r²SCAN sees the spin density only along the direction that is being tested, so a tilt of the spins away from that direction has no exchange field.", "The finest k-mesh has 1,352 points. The directions' energies are summed on it by tetrahedra, which have no smearing but converge more slowly with the k-mesh. The density, the spin and orbital moments and the elements' shares have a Gaussian smearing of 0.1 eV. The PAW data and the cutoff, of 627 eV, are the defaults of the DFT code.", "The remaining notes are on the crystal's structure and ground state.", "DFT often gives a metal weak moments that the real one lacks, so this one's may not be real."]}, "run_times": {"this_property": ["r²SCAN single point (20 atoms, 169 k-points, spin-polarised): 2.0 min on 8 vCPUs (Intel Xeon).", "NumPy and SciPy, dipolar sum over the spin density: 26 s on 8 vCPUs (Intel Xeon).", "r²SCAN single point with force-theorem magnetic anisotropy, continued from the converged state, 2 runs (20 atoms, 169 k-points, spin-polarised): 4.8 min and 17 min (1,352-point k-mesh for the non-self-consistent bands) on 8 vCPUs (Intel Xeon).", "Together these used 3.2 vCPU-hours."]}}